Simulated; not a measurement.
{"formula": "C16H11BrO", "space_group": "Pc", "property": "relaxed structure and formation energy", "method": {"name": "r²SCAN+rVV10", "program": "dft", "known_error": "On molecular and organic crystals with hydrogen in our tests, none with a Hubbard U, it put 14 formation energies 0.1 eV per atom below their measured enthalpies, and made volumes 5% too small, on average. Its competing phases and elements may have used any of our builds. Put on one zero, their energies agreed within 0.13 meV per atom in nine of ten, but about one magnetic run in fifty ended in another state."}, "notes": ["The hull is built from a list of measured and predicted phases of these elements, in the same method. Most of those were relaxed by a learned potential and then loosely by DFT, which in a few left the potential's cell as it was.", "The formation energy leaves out zero-point energy, which matters with so much hydrogen.", "The cohesive energy is relative to free atoms, and not to free molecules.", "An organic compound can lie far above the hull and still keep, since its bonds change only over high barriers.", "The groups are judged by their atoms' distances, and leave out bonds to metals.", "A label such as C1 counts that element's sites, in the structure's order.", "The formation energy is relative to graphite, H₂ molecules, O₂ molecules and solid Br₂.", "Our list of phases has no other structure of this formula, so none was compared.", "In a crystal of molecules, the gap in r²SCAN+rVV10 was typically 35 to 45% narrower than by G₀W₀ in our tests."], "structure": {"cell": {"a": 6.02, "b": 4.716, "c": 21.235, "beta": 100.77}, "sites": [["C", "2a", 0, -0.0003, 0], ["C", "2a", 0.0147, 0.2894, 0.9088], ["C", "2a", 0.0956, 0.406, 0.853], ["C", "2a", 0.1118, 0.0789, 0.9513], ["C", "2a", 0.4834, 0.2798, 0.7125], ["C", "2a", 0.5538, 0.3796, 0.6581], ["C", "2a", 0.6158, 0.0837, 0.7511], ["C", "2a", 0.6996, 0.3401, 0.9632], ["C", "2a", 0.741, 0.3652, 0.3622], ["C", "2a", 0.7579, 0.2955, 0.6424], ["C", "2a", 0.7957, 0.1304, 0.0058], ["C", "2a", 0.8192, 0.0156, 0.2358], ["C", "2a", 0.8107, 0.4193, 0.9142], ["C", "2a", 0.8877, 0.0973, 0.6812], ["C", "2a", 0.9294, 0.3747, 0.3247], ["C", "2a", 0.9611, 0.2276, 0.2726], ["H", "2a", 0.0452, 0.0246, 0.6687], ["H", "2a", 0.0695, 0.166, 0.5334], ["H", "2a", 0.1158, 0.2782, 0.2553], ["H", "2a", 0.2695, -0.02, 0.9454], ["H", "2a", 0.3277, 0.352, 0.7256], ["H", "2a", 0.5569, 0.0116, 0.7934], ["H", "2a", 0.5404, 0.4375, 0.9682], ["H", "2a", 0.5771, 0.4228, 0.3332], ["H", "2a", 0.7199, 0.1557, 0.3825], ["H", "2a", 0.7102, 0.0669, 0.0441], ["H", "2a", 0.8127, 0.3815, 0.6006], ["O", "2a", 0.2655, 0.3314, 0.8332], ["Br", "2a", 0.3598, 0.373, 0.1023]], "relaxed_in": "r²SCAN+rVV10", "before_relaxation": {"source": "a measured one from the Crystallography Open Database", "space_group": "Pc", "cell": {"a": 6.136, "b": 4.751, "c": 21.53, "beta": 100.26}, "sites": [["C", "2a", 0, 0.0131, 0], ["C", "2a", 0.0122, 0.2966, 0.9092], ["C", "2a", 0.0912, 0.4125, 0.8537], ["C", "2a", 0.1092, 0.0902, 0.9515], ["C", "2a", 0.4815, 0.2719, 0.713], ["C", "2a", 0.5528, 0.3695, 0.6598], ["C", "2a", 0.6126, 0.0803, 0.7515], ["C", "2a", 0.7032, 0.346, 0.9641], ["C", "2a", 0.7389, 0.3644, 0.3634], ["C", "2a", 0.7523, 0.2856, 0.6445], ["C", "2a", 0.8011, 0.1398, 0.0067], ["C", "2a", 0.812, 0.0181, 0.2367], ["C", "2a", 0.8128, 0.4239, 0.915], ["C", "2a", 0.8807, 0.0923, 0.6828], ["C", "2a", 0.9242, 0.3722, 0.3249], ["C", "2a", 0.9554, 0.2291, 0.2738], ["H", "2a", 0.0177, 0.033, 0.6725], ["H", "2a", 0.0619, 0.1283, 0.5291], ["H", "2a", 0.0895, 0.2694, 0.2593], ["H", "2a", 0.2459, 0.0053, 0.9472], ["H", "2a", 0.3452, 0.3348, 0.7232], ["H", "2a", 0.5658, 0.0144, 0.7886], ["H", "2a", 0.5664, 0.4305, 0.9685], ["H", "2a", 0.5956, 0.4196, 0.3374], ["H", "2a", 0.7242, 0.1744, 0.3811], ["H", "2a", 0.7304, 0.0855, 0.0406], ["H", "2a", 0.8006, 0.3596, 0.6083], ["O", "2a", 0.2584, 0.3422, 0.8341], ["Br", "2a", 0.3619, 0.3844, 0.1044]]}}, "values": {"formation_energy_eV_per_atom": -0.032, "energy_above_hull_meV_per_atom": 199, "cohesive_energy_eV_per_atom": 5.32, "band_gap_eV": 2.15, "gap_is_direct": false, "least_direct_gap_eV": 2.38, "density_g_per_cm3": 1.68, "volume_Å3_per_atom": 10.21, "magnetic_order": "none", "covalent_groups_of_non_metals_per_formula_unit": {"C16H11BrO": 1}, "dimensions_of_bonding": 0, "is_polar": true, "nearest_neighbours_Å": {"C–H": 1.08, "C–O": 1.23, "C–C": 1.35, "C–Br": 1.9}, "neighbours": {"C1, C4, C5, C7, C8, C10, C11, C14 and C16": "1 H at 1.08 to 1.09 Å and 2 C at 1.35 to 1.45 Å (C–C–C 118 to 130°)", "C2, C12 and C13": "3 C at 1.39 to 1.50 Å", "C3": "1 O at 1.23 Å and 2 C at 1.47 and 1.49 Å", "C6": "2 C at 1.39 Å (122° apart) and 1 Br at 1.90 Å", "C9": "2 H at 1.10 Å (107° apart) and 2 C at 1.50 Å (C–C–C 104°)", "C15": "3 C (1 at 1.35, 1 at 1.49 and 1 at 1.50 Å)", "H1, H2, H3, H4, H5, H6, H7, H8, H9, H10 and H11": "1 C at 1.08 to 1.10 Å", "O": "1 C at 1.23 Å", "Br": "1 C at 1.90 Å"}, "lowest_mixture_of_other_formulas": [{"formula": "C", "share_of_atoms": 0.483}, {"formula": "CH4", "space_group": "I-43m", "share_of_atoms": 0.345, "formation_energy_eV_per_atom": -0.258, "structure_is_from": "the Materials Project"}, {"formula": "(H3O)Br", "space_group": "R3m", "share_of_atoms": 0.172, "formation_energy_eV_per_atom": -0.827, "structure_is_from": "the Materials Project"}], "energy_above_that_mixture_meV_per_atom": 199}, "measured": ["Measured at 100 K: a = 6.136 Å, b = 4.751 Å, c = 21.530 Å and β = 100.26° (Asiri et al., Acta Crystallographica E, 2012; COD 2233753). The relaxed volume is 4.1% smaller. In the measured cell, the relaxed fractional coordinates put every atom but H within 0.07 Å of its measured place, and every H within 0.22 Å. A measured place of H is often rough, above all where it was found with X-rays, which hardly see H and put it too near the atom that it is bonded to."], "notes_on_the_results": {"notes": ["DFT reaches this structure both by itself and after a learned potential has taken the relaxation's first steps. No distortion of lower symmetry was looked for, except any that an order of spins or orbitals brings, so the crystal may be unstable against one.", "The strongest bonds, judged by their lengths, form separate C₁₆H₁₁OBr groups, and the shortest contact between those is H–O at 2.21 Å. Between atoms other than H it is C–O at 3.10 Å.", "No moments survive from a start with parallel spins.", "The band gap is indirect, from the zone-boundary point k = (0, 0.5, 0) to the zone-boundary point k = (0.5, 0, 0). The least direct gap lies at the zone-boundary point k = (0, 0.5, 0). Here k is in the reciprocal axes of the conventional cell."]}, "run_times": {"relaxation_and_ground_state": ["The learned potential PET-MAD, first guess at the structure, which DFT may not use (58 atoms): 37 s on 4 vCPUs (AMD EPYC).", "r²SCAN+rVV10 single point, 2 runs (58 atoms, 16 k-points, spin-polarised): 21 to 34 s each on 16 vCPUs.", "r²SCAN+rVV10 relaxation, 4 runs (58 atoms): from 24 s (12 k-points, 10 steps) to 34 s (16 k-points, 13 steps) on 16 vCPUs (AMD EPYC), summing to 1.8 min.", "r²SCAN+rVV10 single point with band energies, 3 runs (58 atoms, 16 k-points): from 10 s (bands at 9 k-points) to 24 s (bands at 55 k-points) on 16 vCPUs (AMD EPYC), summing to 56 s.", "Together these used 61 vCPU-minutes."]}}